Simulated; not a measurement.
{"formula": "CaRhSn5", "space_group": "P4/mmm", "property": "orbital make-up of the electronic states", "method": {"name": "r²SCAN, with Löwdin's projections of the states", "program": "our DFT code", "known_error": "In our tests on 61 crystals, our DFT code and VASP agreed within 0.05 eV on a centre and 1 point on a share nine times in ten, but another choice of orbitals often changes a share by 10 to 60% of itself, and typically moves a centre by 0.1 eV, or by 0.3 for an early metal's d and 0.7 for a metal's p."}, "notes": ["Our DFT code projects the states on free atoms' orbitals, made orthogonal by Löwdin's method, and our own script averages over energy, so counts and shares are approximate.", "A shell's centre is the mean energy of the middle 80% of its filled states, over all its element's atoms, and its marks are the means around their 10% and 90% points. Its count includes its share of the bonds, so a formally empty shell has one too.", "Energies are from the Fermi level, and states are counted down to −12 eV, or −17 for Sn 5s and Sn 5p. A shell may have gaps between its marks, so its centre is a mean and needn't be a level. Weight in a distant band can pull a mark far out, and the centre too.", "Densities of states are of both spins, and are converged to about 5%, except beside narrow peaks and in dips. Those at the Fermi level are averaged over about 0.1 eV, so beside a steep edge they take in its tail.", "The rest of the states lies in shells that aren't named, such as most elements' outer s, or in no orbital, as between the atoms. Most metals' empty p shells aren't projected on, so their neighbours' counts and shares take in part of that weight.", "The empty d shell of Ca is projected on for the shares, and not for the counts.", "The d shell of Ca is wide enough to take in part of the neighbours' states, so its weight at the Fermi level can be too high.", "These states are calculated without spin–orbit coupling, which would split Sn 5p.", "The remaining notes are on the crystal's structure and ground state.", "r²SCAN puts grey tin, the reference for Sn, about 0.1 eV per atom too far below white tin, the metal (against the real difference in Mehl et al., arXiv:2010.07168). So a metal's formation energy can be about 0.1 eV too high for each Sn atom, as our fit to measured intermetallics also finds, with a wide scatter. That changes its energy above the hull only where elemental Sn is a competing phase."], "structure": {"cell": {"a": 4.672, "c": 7.791}, "sites": [["Ca", "1a", 0, 0, 0], ["Rh", "1b", 0, 0, 0.5], ["Sn", "1c", 0.5, 0.5, 0], ["Sn", "4i", 0, 0.5, 0.3053]], "relaxed_in": "r²SCAN", "starting_structure": "a calculated one from the Alexandria database"}, "values": {"filled_shells": {"Rh 4d": {"electrons_per_atom": 8.5, "centre_eV": -2.88, "lower_mark_eV": -4.8, "upper_mark_eV": -1.3}, "Sn 5s": {"electrons_per_atom": 1.6, "centre_eV": -7.24, "lower_mark_eV": -10.0, "upper_mark_eV": -1.9}, "Sn 5p": {"electrons_per_atom": 2.6, "centre_eV": -3.35, "lower_mark_eV": -7.9, "upper_mark_eV": -0.8}}, "states_at_the_fermi_level_per_eV_per_atom": 0.31, "mean_states_per_eV_per_atom_in_ranges_from_the_fermi_level": {"−1.5 to 0 eV": 0.46, "−0.3 to 0 eV": 0.28, "0 to 0.3 eV": 0.4, "0 to 1.5 eV": 0.44}, "shares_at_the_fermi_level_percent": {"Sn 5p": 56, "Rh 4d": 17, "Sn 5s": 16, "Ca 3d": 6, "the rest": 4}, "states_at_the_fermi_level_per_eV_per_atom_of_its_element": {"Ca 3d": 0.13, "Rh 4d": 0.37, "Sn 5s": 0.072, "Sn 5p": 0.25}}, "ground_state": {"method": "r²SCAN", "program": "our DFT code", "energy_above_hull_meV_per_atom": 79, "magnetic_order": "none"}, "notes_on_the_results": {"notes": ["Within 1.5 eV of the Fermi level the density of states, per eV and atom and averaged over about 0.1 eV, is highest (0.65) at −0.85 eV. Within 1.5 eV of the Fermi level it is lowest (0.26) at −0.10 eV."]}, "run_times": {"this_property": ["Our DFT code, r²SCAN single point with density of states, 2 runs (7 atoms, 320 k-points, 1,764-point k-mesh for the density of states): 58 to 69 s each on 4 vCPUs (Intel Xeon).", "Of these, the runs added for the analysis of the shells (methods run: r²SCAN) used 3.9 vCPU-minutes.", "Of these, the runs added for the analysis of the Fermi level (methods run: r²SCAN) used 4.6 vCPU-minutes.", "A calculation may also rest on runs that weren't added for it."]}}